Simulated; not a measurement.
{"material": "amorphous SiO₂/largely crystalline HfO₂ with an oxide layer of 50% Ba and 50% Y", "family": "dipole layers between amorphous silica and largely crystalline hafnia", "design": {"dopant": "Y", "codopant": "Ba", "share": 50}, "added_cations_1e14_per_cm2": {"Ba": 3.63, "Y": 3.63}, "method": "Learned potentials made this structure. NEP89 quenched the two films, and PET-MAD relaxed them, and then, with every mass set to 25 u, melted the middle of the stack at 5000 K, held it at 3200 K for 4.5 ps, cooled it to 1400 K in 9 ps and then to 100 K, and relaxed it. r²SCAN at 500 eV (PAW, Γ point, dipole correction) then relaxed it for up to 12 steps, towards 0.12 eV/Å. Atoms tagged 0 stayed where the potentials put them, and those tagged 2 moved as one body. The undoped stacks' and crystalline oxides' values were calculated beforehand in the DFT code, with the same PAW files. A threshold shift is the vacuum step of a blank, which is the same stack with a layer of HfO₂, less this stack's.", "check_against_measurements": "This method missed its check: for six elements, differences between mean shifts were 0.32 V off, where 0.25 was allowed and predicting no change gives 0.44. That supports a large change's direction, and not its size. The other quantities are unchecked. No measured shift was compared for Ba. Measured with Y alone, in other stacks: −0.14 V for 0.1 nm of its oxide, and −0.22 V for 0.7 nm (Zheng et al., IEEE Transactions on Electron Devices, 2022).", "limits": "There is no silicon channel, gate metal or fixed charge, and the layer was put at the interface by hand. The potentials have no explicit long-range electrostatics. PET-MAD's energies favour large dipoles more than r²SCAN's do, so it probably exaggerates differences between layers. The slab's free faces can set its gap. The melt's height is fixed by an assumed volume for each oxide, which the added thickness mostly repeats.", "note": "This is one small glass. Its step scatters from glass to glass by 0.6 to 1.2 V, depending on the layer, so only the mean of many is a prediction. A state's shares are as the DFT code divides it among the atoms, and another division would give other shares.", "zero_of_the_shifts": "The blank only adds HfO₂ to HfO₂, which should shift nothing, yet its vacuum step lies 0.26 ± 0.05 V from that of the stack with no layer, for an unknown cause. So the zero of these shifts is unsure by about that much, and those from the blank were mostly more negative than the measured ones.", "threshold_shift_of_all_cells_V": {"mean": -1.091, "standard_error": 0.063, "cells": 128, "mean_from_the_stack_with_no_layer": -0.827}, "r2SCAN": {"vacuum_step_hafnia_less_silica_eV": -1.308, "slab_gap_eV": 4.07, "highest_filled_state_shares": {"O": 0.95, "Si": 0.02, "Hf": 0.0, "Y": 0.02, "Ba": 0.01}, "lowest_empty_state_shares": {"O": 0.4, "Si": 0.0, "Hf": 0.59, "Y": 0.01, "Ba": 0.0}, "threshold_shift_V": -0.075, "largest_force_left_eV_per_angstrom": 0.11, "dopants": {"Ba": {"effective_coordination_number": 5.72, "oxygen_bond_angstrom": 2.727, "share_of_its_oxygens_on_Si": 0.43, "share_of_its_oxygens_on_Hf": 0.52}, "Y": {"effective_coordination_number": 4.69, "oxygen_bond_angstrom": 2.219, "share_of_its_oxygens_on_Si": 0.41, "share_of_its_oxygens_on_Hf": 0.53}}, "Si_O_Si_bridges": 45, "oxygens_on_one_Si": 7, "O_O_bonds": 0}, "structure_from_the_learned_potentials": {"cell_angstrom": [10.5, 10.5, 30.0], "elements": "O O O O O O O O Si O Si O O O Si O Si O O Si O Si O O Si Si Si O O O Si O O O Si O Si O O O Si O O O O O O O O Si Si Si Si O Si O O O O Si O O Si O Si O Si O O O Si Si Hf O O Hf Hf O O O O Hf O O O O O Hf O Hf O O O O Hf O O Hf O Hf O Hf O O O O O O Hf O O O O Hf Hf Hf O Hf O O Hf O O O Hf O Hf O O O Hf Hf O O Hf O Hf O O O Hf O Hf O Y O Ba O O Ba O O Ba O Y O Ba Y O O Y O", "tags": "001010101101101100101000000111100101010101101000101000101111001110101011212122221212212111121121211212122211222212112122112122122122112111121211111111111111111111", "positions_angstrom": [[5.346, 7.885, 5.771], [6.791, 5.822, 6.171], [9.508, 0.147, 13.07], [0.037, 2.566, 6.987], [6.427, 4.795, 12.945], [3.437, 4.273, 8.405], [0.366, 5.987, 14.512], [1.665, 0.792, 6.018], [7.811, 8.09, 10.96], [6.514, 2.367, 10.137], [1.586, 2.216, 6.781], [7.472, 5.024, 10.395], [9.299, 7.854, 10.458], [2.336, 8.826, 7.517], [7.249, 1.006, 9.714], [1.788, 3.543, 10.178], [7.77, 0.373, 6.619], [4.191, 5.452, 6.147], [8.299, 2.323, 12.565], [1.474, 7.513, 7.993], [5.634, 2.291, 12.504], [8.383, 5.905, 6.441], [7.542, 0.557, 8.215], [5.347, 9.317, 7.967], [9.937, 8.491, 6.23], [5.214, 8.133, 9.082], [2.143, 9.734, 6.156], [8.986, 5.333, 12.678], [4.634, 4.207, 14.869], [4.158, 8.177, 10.245], [9.325, 1.269, 11.851], [5.153, 6.782, 8.166], [8.458, 3.424, 8.306], [4.086, 0.584, 11.913], [2.932, 2.97, 9.22], [5.98, 0.171, 10.411], [5.375, 6.476, 6.569], [6.994, 5.39, 15.567], [8.534, 5.994, 8.066], [7.142, 6.994, 11.954], [9.028, 3.075, 6.808], [6.997, 0.457, 13.924], [9.909, 4.535, 10.07], [8.937, 9.77, 6.32], [0.572, 6.964, 12.105], [9.098, 7.178, 5.694], [3.725, 9.862, 5.715], [1.899, 6.135, 7.214], [8.648, 0.703, 10.508], [8.52, 4.809, 9.176], [6.172, 4.473, 14.532], [2.922, 4.879, 6.975], [5.168, 9.394, 6.338], [10.449, 7.977, 7.685], [8.159, 9.797, 13.53], [0.84, 8.941, 5.452], [6.744, 8.246, 9.78], [0.105, 2.149, 11.469], [8.235, 8.77, 14.724], [0.439, 3.682, 10.98], [6.382, 10.398, 5.905], [2.355, 1.893, 8.167], [0.439, 7.96, 10.774], [4.036, 2.423, 10.209], [6.946, 2.033, 13.378], [8.192, 1.866, 6.111], [5.157, 1.562, 11.01], [2.261, 3.598, 6.183], [1.34, 7.258, 9.592], [8.988, 4.465, 5.956], [0.043, 5.706, 12.983], [7.533, 5.435, 11.977], [3.893, 2.541, 24.123], [1.534, 2.568, 18.979], [2.604, 4.294, 24.493], [5.1, 7.857, 18.46], [1.227, 4.292, 23.023], [0.105, 9.543, 22.727], [7.885, 6.036, 22.533], [7.879, 9.538, 22.532], [1.565, 9.49, 18.927], [3.889, 9.541, 24.124], [6.578, 7.773, 20.968], [5.358, 6.042, 22.726], [5.043, 7.791, 24.544], [6.603, 4.322, 20.914], [2.631, 9.541, 22.541], [7.764, 9.38, 20.441], [3.972, 7.898, 20.303], [0.213, 4.138, 19.16], [3.684, 6.412, 18.304], [7.849, 7.79, 24.485], [9.486, 9.864, 19.475], [10.418, 4.364, 17.234], [1.226, 7.794, 23.025], [9.002, 7.547, 20.372], [2.598, 0.791, 24.495], [2.917, 9.569, 20.514], [3.877, 4.383, 20.163], [3.895, 6.041, 24.121], [4.125, 0.649, 20.472], [6.478, 4.292, 23.018], [1.755, 8.315, 16.157], [10.29, 7.794, 24.548], [5.045, 4.291, 24.546], [2.601, 7.794, 24.497], [1.426, 4.368, 20.876], [6.441, 9.441, 18.985], [9.138, 9.541, 24.116], [2.635, 6.045, 22.54], [0.107, 2.543, 22.727], [5.354, 9.543, 22.728], [8.953, 4.613, 20.005], [9.14, 2.542, 24.117], [5.538, 0.854, 18.675], [0.392, 0.828, 19.155], [5.041, 0.792, 24.548], [3.065, 2.562, 20.288], [7.848, 0.794, 24.481], [10.288, 0.792, 24.545], [2.215, 10.016, 16.91], [9.486, 2.251, 19.331], [7.851, 4.294, 24.494], [4.046, 9.7, 17.892], [6.471, 0.793, 23.016], [7.882, 2.55, 22.533], [0.068, 7.975, 19.287], [0.11, 6.044, 22.732], [10.292, 4.29, 24.547], [0.53, 0.637, 17.171], [1.224, 0.792, 23.023], [9.139, 6.04, 24.119], [1.487, 0.744, 20.888], [3.112, 0.371, 15.355], [6.474, 7.793, 23.015], [5.796, 8.055, 16.566], [2.786, 6.069, 20.233], [7.013, 0.83, 20.778], [9.729, 7.435, 17.481], [2.633, 2.539, 22.541], [7.559, 6.065, 20.362], [5.355, 2.543, 22.728], [7.805, 2.764, 20.379], [1.415, 7.823, 20.897], [0.864, 6.271, 16.589], [6.935, 2.962, 14.697], [5.042, 4.329, 17.632], [7.579, 9.304, 12.074], [6.81, 2.527, 18.709], [3.157, 2.524, 13.559], [1.092, 6.119, 18.946], [6.721, 6.475, 18.548], [1.902, 9.013, 13.516], [4.065, 2.185, 18.522], [5.108, 9.165, 11.877], [0.906, 9.374, 11.244], [8.548, 2.077, 16.688], [7.756, 7.231, 16.365], [6.223, 0.788, 16.817], [4.466, 8.77, 13.803], [5.17, 9.86, 15.528], [0.844, 4.387, 12.407]]}, "structure_after_r2SCAN": {"cell_angstrom": [10.5, 10.5, 30.0], "elements": "O O O O O O O O Si O Si O O O Si O Si O O Si O Si O O Si Si Si O O O Si O O O Si O Si O O O Si O O O O O O O O Si Si Si Si O Si O O O O Si O O Si O Si O Si O O O Si Si Hf O O Hf Hf O O O O Hf O O O O O Hf O Hf O O O O Hf O O Hf O Hf O Hf O O O O O O Hf O O O O Hf Hf Hf O Hf O O Hf O O O Hf O Hf O O O Hf Hf O O Hf O Hf O O O Hf O Hf O Y O Ba O O Ba O O Ba O Y O Ba Y O O Y O", "tags": "001010101101101100101000000111100101010101101000101000101111001110101011212122221212212111121121211212122211222212112122112122122122112111121211111111111111111111", "positions_angstrom": [[5.346, 7.885, 5.771], [6.791, 5.822, 6.171], [9.49, 0.262, 13.051], [0.037, 2.566, 6.987], [6.35, 4.938, 12.883], [3.437, 4.273, 8.405], [0.346, 6.149, 14.467], [1.665, 0.792, 6.018], [7.809, 8.168, 10.912], [6.465, 2.402, 10.058], [1.586, 2.216, 6.781], [7.476, 5.046, 10.391], [9.277, 7.876, 10.394], [2.336, 8.826, 7.517], [7.239, 1.051, 9.693], [1.815, 3.574, 10.208], [7.77, 0.373, 6.619], [4.191, 5.452, 6.147], [8.277, 2.444, 12.512], [1.474, 7.513, 7.993], [5.603, 2.382, 12.421], [8.383, 5.905, 6.441], [7.542, 0.557, 8.215], [5.347, 9.317, 7.967], [9.937, 8.491, 6.23], [5.214, 8.133, 9.082], [2.143, 9.734, 6.156], [8.951, 5.452, 12.67], [4.492, 4.371, 14.741], [4.177, 8.188, 10.262], [9.313, 1.373, 11.829], [5.153, 6.782, 8.166], [8.458, 3.424, 8.306], [4.101, 0.592, 11.915], [2.932, 2.97, 9.22], [6.012, 0.193, 10.435], [5.375, 6.476, 6.569], [6.789, 5.549, 15.546], [8.534, 5.994, 8.066], [7.111, 7.089, 11.906], [9.028, 3.075, 6.808], [6.971, 0.584, 13.856], [9.918, 4.572, 10.046], [8.937, 9.77, 6.32], [0.536, 7.1, 12.074], [9.098, 7.178, 5.694], [3.725, 9.862, 5.715], [1.899, 6.135, 7.214], [8.661, 0.824, 10.473], [8.52, 4.809, 9.176], [6.034, 4.621, 14.455], [2.922, 4.879, 6.975], [5.168, 9.394, 6.338], [10.449, 7.977, 7.685], [8.132, 9.915, 13.487], [0.84, 8.941, 5.452], [6.753, 8.282, 9.727], [0.122, 2.237, 11.51], [8.18, 8.861, 14.65], [0.448, 3.756, 10.973], [6.382, 10.398, 5.905], [2.355, 1.893, 8.167], [0.404, 8.036, 10.706], [4.001, 2.397, 10.212], [6.907, 2.154, 13.301], [8.192, 1.866, 6.111], [5.151, 1.566, 10.988], [2.261, 3.598, 6.183], [1.342, 7.274, 9.59], [8.988, 4.465, 5.956], [0.012, 5.844, 12.951], [7.504, 5.532, 11.948], [3.561, 3.141, 24.0], [1.214, 3.158, 18.865], [2.272, 4.894, 24.37], [4.829, 8.399, 18.367], [0.895, 4.893, 22.9], [-0.227, 10.143, 22.604], [7.553, 6.636, 22.41], [7.547, 10.138, 22.409], [1.269, 10.064, 18.768], [3.557, 10.141, 24.001], [6.255, 8.363, 20.83], [5.026, 6.642, 22.602], [4.712, 8.391, 24.421], [6.269, 4.907, 20.796], [2.299, 10.141, 22.418], [7.455, 9.974, 20.314], [3.649, 8.475, 20.19], [-0.116, 4.71, 19.093], [3.384, 6.981, 18.19], [7.517, 8.39, 24.362], [9.169, 10.444, 19.306], [10.054, 4.916, 17.174], [0.894, 8.394, 22.902], [8.684, 8.14, 20.244], [2.266, 1.391, 24.372], [2.579, 10.13, 20.402], [3.527, 4.937, 20.033], [3.563, 6.641, 23.998], [3.8, 1.193, 20.311], [6.146, 4.893, 22.895], [1.39, 8.829, 16.013], [9.958, 8.394, 24.425], [4.713, 4.892, 24.423], [2.269, 8.394, 24.374], [1.087, 4.979, 20.775], [6.118, 10.024, 18.875], [8.806, 10.141, 23.993], [2.303, 6.645, 22.417], [-0.225, 3.144, 22.604], [5.022, 10.144, 22.605], [8.62, 5.18, 19.919], [8.808, 3.142, 23.994], [5.236, 1.425, 18.501], [0.1, 1.398, 19.0], [4.709, 1.393, 24.425], [2.748, 3.104, 20.152], [7.516, 1.394, 24.358], [9.956, 1.392, 24.422], [1.906, 10.527, 16.724], [9.186, 2.817, 19.266], [7.519, 4.895, 24.371], [3.758, 10.181, 17.651], [6.139, 1.393, 22.893], [7.55, 3.15, 22.41], [-0.262, 8.556, 19.145], [-0.222, 6.644, 22.609], [9.96, 4.891, 24.424], [0.284, 1.24, 17.015], [0.892, 1.393, 22.9], [8.807, 6.64, 23.996], [1.168, 1.325, 20.754], [2.855, 0.727, 15.12], [6.142, 8.393, 22.892], [5.604, 8.508, 16.496], [2.471, 6.647, 20.112], [6.701, 1.415, 20.665], [9.411, 7.92, 17.391], [2.301, 3.139, 22.418], [7.252, 6.64, 20.272], [5.023, 3.144, 22.605], [7.472, 3.345, 20.261], [1.081, 8.421, 20.767], [0.586, 6.781, 16.505], [6.831, 3.134, 14.576], [4.695, 4.874, 17.485], [7.612, 9.386, 12.025], [6.488, 3.097, 18.584], [3.044, 2.751, 13.31], [0.793, 6.686, 18.832], [6.401, 6.962, 18.456], [1.851, 9.26, 13.371], [3.727, 2.725, 18.365], [5.125, 9.167, 11.911], [0.824, 9.49, 11.091], [8.326, 2.732, 16.636], [7.47, 7.501, 16.315], [5.924, 1.307, 16.671], [4.37, 8.943, 13.818], [4.92, 10.272, 15.438], [0.818, 4.521, 12.377]]}, "run_times": ["melt and quench of 2 cells with the learned potential PET-MAD, 64 runs (162 atoms): 2,029 to 4,530 s each on 4 vCPUs (AMD EPYC, Intel Xeon).", "r²SCAN relaxation, 128 runs (162 atoms): 105 to 1,453 s each on 16 vCPUs (AMD EPYC, Intel Xeon).", "HSE06 single point, 4 runs (162 atoms): 361 to 460 s each on 16 vCPUs (AMD EPYC)."]}